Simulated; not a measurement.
{"formula": "NiAgSb2", "space_group": "P-3m1", "property": "Bader charges", "method": {"name": "r²SCAN, with Bader's analysis of the density", "program": "our DFT code", "known_error": "In our tests on over 100 crystals, our DFT code's and VASP's mean charges of an element differed by 0.01 e in the median, and by about 0.3 e at most, in perchlorates, where our DFT code's match a calculation with all the electrons."}, "notes": ["A Bader charge is not an oxidation state: in a salt it's usually smaller, and in an alloy it also counts how the atoms share the space.", "Our own script averages the atoms' charges, and gives any maximum of the density on a bond between two like atoms of a non-metal or metalloid to those atoms.", "Electrons between the atoms, as in an electride, count as an atom's unless the density has a maximum there.", "The values leave out spin–orbit coupling."], "values": {"mean_charges_e": {"Ni": -0.23, "Ag": -0.01, "Sb": 0.12}, "mean_basin_volumes_Å3": {"Ni": 13.3, "Ag": 19.8, "Sb": 24.6}}, "structure": {"cell": {"a": 4.131, "c": 5.569}, "sites": [["Ni", "1a", 0, 0, 0], ["Ag", "1b", 0, 0, 0.5], ["Sb", "2d", "1/3", "2/3", 0.195]], "relaxed_in": "r²SCAN", "starting_structure": "a calculated one, made by putting other elements into a structure from the Materials Project or the Crystallography Open Database and relaxing it with the learned potential PET-OMat"}, "ground_state": {"method": "r²SCAN", "program": "our DFT code", "energy_above_hull_meV_per_atom": 42, "magnetic_order": "none"}, "repeats": [{"of": "Bader's analysis", "report": ["The program critic2 divided VASP's r²SCAN density of our DFT code's structure among the atoms by Bader's method.", "Bader charges, in e, as each element's mean: Ni −0.24, Ag −0.02 and Sb +0.13."]}], "run_times": {"this_property": ["Our DFT code, r²SCAN single point with Bader charges (4 atoms, 3,072 k-points): 24 s on 4 vCPUs (AMD EPYC)."]}}